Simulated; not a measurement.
{"formula": "NaErCl4", "space_group": "P2/c", "property": "phonon spectrum", "method": {"name": "harmonic phonons by finite displacements in r²SCAN+rVV10", "program": "Our DFT code for the forces and phonopy 4.13 for the interpolation, with our own scripts for the force constants and sums", "known_error": "In our tests of r²SCAN on insulators without moments, the highest optical frequency at Γ, without any longitudinal shift, was typically 1.3% from the measured one (91 crystals) and the entropy at 298 K 1.2% (62), with nine in ten within about 6 and 4%, but one soft polar mode was 30% too low."}, "notes": ["The force constants are from frozen waves at 8 distinct wavevectors, on a superlattice that is at least 12 Å across.", "The LO–TO splitting is from Born charges and ε∞ found by perturbation theory in our DFT code with r²SCAN.", "The optical frequencies at Γ are without the shift of the longitudinal modes.", "The sums over the modes are given whether or not the crystal survives to each temperature, and leave out anharmonicity and thermal expansion.", "The sums also lack the part of the 4f electrons that are held in the core.", "An instability between the calculated wavevectors could be missed, as could a weak one to a uniform strain.", "The Debye temperature is that of a Debye spectrum with the same mean frequency, and can lie far from the usual one, which rests on the sound waves.", "The dispersion's lines are in the reciprocal axes of the conventional cell, and run from Γ up to the wave that doubles the primitive cell. A point with * is interpolated, which is least sure for the lowest branches, and can make a real mode imaginary. At ζ = 0 the longitudinal modes have their shift for that direction.", "Wavevectors q are in the reciprocal axes of the conventional cell.", "Our tests of these vibrations against measurement had no crystal with a partly filled 4f shell in the core.", "The remaining notes are on the crystal's structure and ground state.", "Er is calculated as trivalent, with its 4f electrons held in the core, so their moment and levels are left out. Its PAW file is pslibrary's, regenerated with an added f projector that was set by agreement with VASP.", "The gap in r²SCAN+rVV10 is usually too narrow, but the 4f levels that are left out, above all Pr's and Tb's, can really lie inside a wide gap, and make the real one narrower still."], "structure": {"cell": {"a": 6.23, "b": 7.557, "c": 6.673, "beta": 91.43}, "sites": [["Na", "2e", 0, 0.1447, 0.25], ["Er", "2f", 0.5, 0.6568, 0.25], ["Cl", "4g", 0.2476, 0.1209, 0.59], ["Cl", "4g", 0.2693, 0.3958, 0.0699]], "relaxed_in": "r²SCAN+rVV10", "starting_structure": "a calculated one from the Materials Project"}, "values": {"has_imaginary_modes": false, "highest_frequency_cm-1": 315, "optical_frequencies_at_gamma_cm-1": [51, 51, 66, 66, 74, 81, 86, 88, 90, 92, 102, 106, 106, 129, 135, 166, 168, 173, 176, 182, 196, 200, 202, 203, 205, 219, 235, 245, 245, 268, 277, 284, 299], "highest_longitudinal_frequency_at_gamma_cm-1": 315, "frequencies_at_zone_boundary_cm-1": {"q = (0, 1/2, 0)": [29, 36, 41, 50, 53, 62, 63, 77, 79, 86, 86, 93, 108, 109, 114, 121, 122, 128, 156, 157, 166, 184, 187, 196, 201, 201, 202, 215, 219, 246, 247, 260, 266, 274, 304, 305], "q = (1/2, 1/2, 0)": [31, 32, 42, 56, 58, 62, 69, 70, 83, 91, 91, 95, 96, 101, 106, 109, 119, 127, 165, 166, 167, 174, 192, 193, 201, 201, 202, 212, 234, 241, 243, 248, 267, 284, 293, 301], "q = (1/2, 0, 0)": [32, 38, 53, 57, 58, 61, 73, 79, 81, 83, 85, 88, 95, 101, 108, 119, 119, 122, 161, 166, 166, 169, 193, 199, 200, 202, 204, 206, 232, 235, 242, 247, 265, 292, 296, 307], "q = (0, 0, 1/2)": [37, 37, 47, 47, 57, 57, 68, 68, 80, 80, 93, 93, 98, 98, 110, 110, 118, 118, 168, 168, 170, 170, 200, 200, 202, 202, 207, 207, 238, 238, 247, 247, 283, 283, 294, 294], "q = (0, 1/2, 1/2)": [40, 40, 54, 54, 59, 59, 78, 78, 84, 84, 91, 91, 100, 100, 109, 109, 123, 123, 160, 160, 164, 164, 199, 199, 202, 202, 211, 211, 232, 232, 251, 251, 273, 273, 300, 300], "q = (1/2, 0, 1/2)": [40, 40, 46, 46, 54, 54, 69, 69, 84, 84, 88, 88, 97, 97, 117, 117, 133, 133, 161, 161, 166, 166, 195, 195, 203, 203, 210, 210, 230, 230, 247, 247, 275, 275, 297, 297], "q = (1/2, 1/2, 1/2)": [43, 43, 47, 47, 62, 62, 68, 68, 76, 76, 84, 84, 94, 94, 112, 112, 135, 135, 167, 167, 172, 172, 198, 198, 203, 203, 209, 209, 227, 227, 249, 249, 274, 274, 294, 294]}, "dispersion_cm-1": {"(ζ, 0, 0)": {"ζ = 0": [0, 0, 0, 51, 52, 66, 66, 77, 81, 86, 88, 92, 99, 102, 106, 106, 129, 135, 168, 170, 173, 176, 191, 196, 200, 203, 203, 205, 224, 235, 245, 245, 277, 284, 300, 308], "ζ = 1/4*": [22, 26, 38, 54, 59, 62, 62, 80, 81, 82, 84, 97, 100, 102, 106, 110, 125, 127, 164, 169, 171, 172, 193, 198, 199, 203, 205, 205, 227, 235, 244, 246, 270, 290, 298, 308], "ζ = 1/2": [32, 38, 53, 57, 58, 61, 73, 79, 81, 83, 85, 88, 95, 101, 108, 119, 119, 122, 161, 166, 166, 169, 193, 199, 200, 202, 204, 206, 232, 235, 242, 247, 265, 292, 296, 307]}, "(0, ζ, 0)": {"ζ = 0": [0, 0, 0, 51, 51, 66, 66, 74, 81, 88, 90, 91, 92, 102, 106, 111, 130, 135, 166, 168, 176, 182, 182, 196, 200, 202, 203, 213, 219, 245, 245, 259, 268, 277, 300, 309], "ζ = 1/4*": [19, 22, 34, 45, 59, 59, 71, 73, 76, 85, 90, 93, 99, 107, 113, 113, 124, 135, 161, 161, 172, 184, 185, 197, 200, 201, 203, 214, 219, 245, 246, 260, 267, 276, 301, 308], "ζ = 1/2": [29, 36, 41, 50, 53, 62, 63, 77, 79, 86, 86, 93, 108, 109, 114, 121, 122, 128, 156, 157, 166, 184, 187, 196, 201, 201, 202, 215, 219, 246, 247, 260, 266, 274, 304, 305]}, "(0, 0, ζ)": {"ζ = 0": [0, 0, 0, 51, 53, 66, 66, 74, 81, 86, 88, 92, 94, 102, 106, 106, 129, 135, 168, 172, 173, 176, 195, 196, 200, 203, 203, 205, 235, 245, 245, 249, 277, 284, 295, 300], "ζ = 1/4*": [22, 22, 41, 54, 54, 63, 67, 73, 78, 80, 84, 91, 93, 100, 107, 112, 127, 130, 168, 168, 171, 173, 197, 199, 202, 202, 203, 207, 234, 245, 246, 247, 278, 288, 291, 299], "ζ = 1/2": [37, 37, 47, 47, 57, 57, 68, 68, 80, 80, 93, 93, 98, 98, 110, 110, 118, 118, 168, 168, 170, 170, 200, 200, 202, 202, 207, 207, 238, 238, 247, 247, 283, 283, 294, 294]}}, "density_of_states": {"bin_width_cm-1": 20, "percent_of_modes": [0, 4, 9, 11, 11, 9, 5, 1, 10, 5, 12, 5, 6, 4, 5, 2]}, "mean_frequency_cm-1": 151, "mean_frequency_by_element_cm-1": {"Na": 157, "Er": 107, "Cl": 160}, "debye_temperature_of_the_mean_frequency_K": 289, "widest_gap_cm-1": 16, "branch_groups": [{"branches": 18, "range_cm-1": [0, 137], "kinetic_energy_percent": {"Cl": 66, "Er": 25}}, {"branches": 18, "range_cm-1": [153, 315], "kinetic_energy_percent": {"Cl": 67, "Na": 24}}], "zero_point_energy_meV_per_atom": 28.1, "vibrational_free_energy_meV_per_atom": {"50 K": 27, "100 K": 22, "200 K": -2, "298 K": -36, "600 K": -184, "1000 K": -439}, "vibrational_entropy_J_per_K_mol_atoms": {"50 K": 5.9, "100 K": 15.0, "200 K": 28.7, "298 K": 37.9, "600 K": 54.8, "1000 K": 67.5}, "isochoric_heat_capacity_J_per_K_mol_atoms": {"50 K": 9.3, "100 K": 16.9, "200 K": 22.2, "298 K": 23.6, "600 K": 24.6, "1000 K": 24.8}, "isochoric_specific_heat_at_298_K_J_per_g_K": 0.427, "mean_on_site_force_constant_N_per_m": {"Na": 37, "Er": 177, "Cl": 68}, "rms_displacement_along_one_axis_at_298_K_Å": {"Na": 0.166, "Er": 0.13, "Cl": 0.165}, "rms_displacement_along_one_axis_at_0_K_Å": {"Na": 0.075, "Er": 0.04, "Cl": 0.066}, "rms_displacement_by_axis_at_298_K_Å": {"Na": {"a": 0.172, "b": 0.166, "c": 0.161}, "Er": {"a": 0.137, "b": 0.131, "c": 0.122}, "Cl": {"a": 0.172, "b": 0.166, "c": 0.158}}}, "ground_state": {"method": "r²SCAN+rVV10", "program": "our DFT code", "energy_above_hull_meV_per_atom": 3, "magnetic_order_without_4f_moments": "none"}, "notes_on_the_results": {"notes": ["The zone's boundary is listed only where a wave doubles the cell. The softest mode there has 61% of its kinetic energy on Er and 37% on Cl, and moves the atoms mostly along c. Cl moves furthest."]}, "run_times": {"this_property": ["Our DFT code, r²SCAN+rVV10 single point, 21 runs (12 atoms, 32 k-points): 16 to 26 s each on 4 vCPUs, summing to 6.7 min.", "Our DFT code, r²SCAN+rVV10 single point, 64 runs (24 atoms, 16 k-points): 8 to 24 s each on 16 vCPUs (AMD EPYC), summing to 14 min.", "Our DFT code, r²SCAN DFPT permittivity and Born charges with their ground state (12 atoms, 36 k-points, 4×4×4 k-mesh for the field's response in a reduced basis, 288-point k-mesh for the sum of the electric susceptibility): 91 s on 16 vCPUs (AMD EPYC).", "phonopy, phonon spectrum and thermal properties from given force constants (12 atoms): 3 s on 4 vCPUs (AMD EPYC).", "phonopy, phonon density of states from given force constants (12 atoms): 3 s on 4 vCPUs (AMD EPYC).", "phonopy, phonon dispersion from given force constants (12 atoms): 2 s on 4 vCPUs (AMD EPYC).", "Together these used 4.5 vCPU-hours."]}}